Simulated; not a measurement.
{"formula": "Cd3In2Cl8", "space_group": "C2/m", "property": "relaxed structure and formation energy", "method": {"name": "r²SCAN+rVV10", "program": "dft"}, "notes": ["A learned potential took the relaxation's first steps, and DFT finished it. No distortion of lower symmetry was looked for, except any that an order of spins or orbitals brings, so the crystal may be unstable against one.", "The hull is built from a list of measured and predicted phases of these elements, in the same method. Most of those were relaxed by a learned potential and then loosely by DFT, which in a few left the potential's cell as it was.", "A label such as Cd1 counts that element's sites, in the structure's order.", "The formation energy is relative to hcp Cd, fcc In and Cl₂ molecules.", "Our list of phases has no other structure of this formula, so none was compared.", "The gap of a halide in r²SCAN+rVV10 is typically 25 to 35% too narrow, by our tests."], "structure": {"cell": {"a": 15.332, "b": 7.699, "c": 6.709, "beta": 107.53}, "sites": [["Cd", "2a", 0, 0, 0], ["Cd", "4h", 0, 0.2578, 0.5], ["In", "4i", 0.2735, 0, 0.8383], ["Cl", "4i", 0.0995, 0, 0.4016], ["Cl", "4i", 0.3907, 0, 0.5536], ["Cl", "8j", 0.0981, 0.2384, 0.8935]], "relaxed_in": "r²SCAN+rVV10", "before_relaxation": {"source": "a calculated one from the Alexandria database", "space_group": "C2/m", "cell": {"a": 15.471, "b": 7.96, "c": 6.87, "beta": 108.21}, "sites": [["Cd", "2a", 0, 0, 0], ["Cd", "4h", 0, 0.2575, 0.5], ["In", "4i", 0.2763, 0, 0.8376], ["Cl", "4i", 0.0984, 0, 0.4031], ["Cl", "4i", 0.393, 0, 0.5515], ["Cl", "8j", 0.0998, 0.2304, 0.8919]]}}, "values": {"formation_energy_eV_per_atom": -1.268, "energy_above_hull_meV_per_atom": 39, "cohesive_energy_eV_per_atom": 2.79, "band_gap_eV": 3.15, "gap_is_direct": false, "least_direct_gap_eV": 3.25, "density_g_per_cm3": 3.74, "volume_Å3_per_atom": 29.05, "magnetic_order": "none", "dimensions_of_bonding": 3, "is_polar": false, "nearest_neighbours_Å": {"Cd–Cl": 2.6, "In–Cl": 2.99}, "neighbours": {"Cd1": "6 Cl (4 at 2.61 and 2 at 2.67 Å) [CdCl₆ octahedron, angles 86 to 94°]", "Cd2": "6 Cl (2 at 2.60, 2 at 2.62 and 2 at 2.70 Å) [CdCl₆ octahedron, angles 85 to 96°]", "In": "6 Cl at 2.99 to 3.37 Å", "Cl1": "3 Cd (1 at 2.67 and 2 at 2.70 Å) and 1 In at 3.32 Å", "Cl2": "2 Cd at 2.60 Å (91° apart) and 1 In at 2.99 Å", "Cl3": "2 Cd at 2.61 and 2.62 Å (96° apart) and 2 In at 3.01 and 3.37 Å"}, "shortest_distances_of_other_pairs_Å": {"Cd–Cd": 3.73}, "lowest_mixture_of_other_formulas": [{"formula": "CdInCl3", "space_group": "Pnma", "share_of_atoms": 0.769, "formation_energy_eV_per_atom": -1.271, "structure_is_by_analogy": true}, {"formula": "CdCl2", "space_group": "R-3m", "share_of_atoms": 0.231, "formation_energy_eV_per_atom": -1.429, "structure_is_from": "the Materials Project"}], "energy_above_that_mixture_meV_per_atom": 39}, "notes_on_the_results": {"notes": ["Through its 6 Cl, Cd1 shares edges with 4 Cd and 2 In, and corners with 6 In. Through its 6 Cl, Cd2 shares edges with 4 Cd and 2 In, and corners with 4 In. Through its 6 Cl, In shares edges with 3 Cd and 2 In, and corners with 7 Cd.", "The relaxed crystal is itself among the listed phases, one from Alexandria.", "No moments survive from a start with parallel spins.", "The band gap is indirect, from a point near k = (0, 0.61, 0) to the zone-boundary point k = (1, 0, 0). The least direct gap lies at the zone-boundary point k = (1, 0, 0). Here k is in the reciprocal axes of the conventional cell."], "on_the_method": {"known_error": "On compounds with a large volume per atom in our tests, it missed measured formation enthalpies by 0.06 eV per atom and volumes by 1.7% on average. Its competing phases and elements may have used any of our builds. Put on one zero, their energies agreed within 0.13 meV per atom in nine of ten, but about one magnetic run in fifty ended in another state."}}, "run_times": {"relaxation_and_ground_state": ["The learned potential PET-MAD, first guess at the structure, which DFT may not use (13 atoms): 14 s on 4 vCPUs (AMD EPYC).", "r²SCAN+rVV10 single point (13 atoms, 30 k-points, spin-polarised): 53 s on 4 vCPUs (Intel Xeon).", "r²SCAN+rVV10 relaxation, 2 runs (13 atoms): 15 s (30 k-points, 7 steps) and 21 s (120 k-points, 2 steps) on 16 vCPUs (Intel Xeon).", "r²SCAN+rVV10 single point with band energies, 2 runs (13 atoms, 30 k-points): 10 s (bands at 39 k-points) and 16 s (bands at 79 k-points) on 16 vCPUs (Intel Xeon).", "Together these used 21 vCPU-minutes."]}}